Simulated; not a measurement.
{"formula": "Sr5Mo2N7", "space_group": "P-1", "property": "orbital make-up of the electronic states", "method": {"name": "r²SCAN, with Löwdin's projections of the states", "program": "our DFT code", "known_error": "In our tests on 61 crystals, our DFT code and VASP agreed within 0.05 eV on a centre and 1 point on a share nine times in ten, but another choice of orbitals often changes a share by 10 to 60% of itself, and typically moves a centre by 0.1 eV, or by 0.3 for an early metal's d and 0.7 for a metal's p."}, "notes": ["Our DFT code projects the states on free atoms' orbitals, made orthogonal by Löwdin's method, and our own script averages over energy, so counts and shares are approximate.", "A shell's centre is the mean energy of the middle 80% of its filled states, over all its element's atoms, and its marks are the means around their 10% and 90% points. Its count includes its share of the bonds, so a formally empty shell has one too.", "What a shell has below the lowest energy that is counted, as in the 2s bands of N, O and F, is left out, so its count can be short.", "Energies are from the valence-band top, and states are counted down to −12 eV. A shell may have gaps between its marks, so its centre is a mean and needn't be a level. Weight in a distant band can pull a mark far out, and the centre too.", "The shares of the highest filled and the lowest empty state are means over any states that are degenerate with them. Those within 0.3 eV can differ, since a flatter band nearby can outweigh that state.", "The rest of the states lies in shells that aren't named, such as most elements' outer s, or in no orbital, as between the atoms. Most metals' empty p shells aren't projected on, so their neighbours' counts and shares take in part of that weight.", "The empty d shell of Sr is projected on for the shares, and not for the counts.", "The d shell of Sr is wide enough to take in part of the neighbours' states, so its weight in the filled states can be too high.", "The remaining notes are on the crystal's structure and ground state.", "The gap in r²SCAN is typically 20 to 30% too narrow, by our tests."], "structure": {"cell": {"a": 6.453, "b": 9.26, "c": 9.316, "alpha": 64.71, "beta": 83.38, "gamma": 89.38}, "sites": [["Sr", "2i", 0.0959, 0.2087, 0.4241], ["Sr", "2i", 0.2057, 0.4158, 0.6483], ["Sr", "2i", 0.237, 0.0115, 0.0595], ["Sr", "2i", 0.3473, 0.5904, 0.1746], ["Sr", "2i", 0.3972, 0.845, 0.7383], ["Mo", "2i", 0.0783, 0.3563, 0.0252], ["Mo", "2i", 0.3802, 0.785, 0.4134], ["N", "2i", 0.0318, 0.5518, 0.8234], ["N", "2i", 0.0892, 0.8082, 0.9645], ["N", "2i", 0.15, 0.6729, 0.3989], ["N", "2i", 0.2694, 0.9491, 0.4584], ["N", "2i", 0.3476, 0.2991, 0.0514], ["N", "2i", 0.451, 0.1359, 0.783], ["N", "2i", 0.4672, 0.3465, 0.4223]], "relaxed_in": "r²SCAN", "starting_structure": "a measured one from the Crystallography Open Database"}, "values": {"filled_shells": {"Mo 4d": {"electrons_per_atom": 4.0, "centre_eV": -4.17, "lower_mark_eV": -4.9, "upper_mark_eV": -2.3}, "N 2p": {"electrons_per_atom": 4.4, "centre_eV": -2.87, "lower_mark_eV": -4.5, "upper_mark_eV": -1.5}}, "shares_within_0.3_eV_of_the_valence_band_top_percent": {"Mo 4d": 53, "N 2p": 21, "Sr 4d": 16, "the rest": 10}, "shares_within_0.3_eV_of_the_conduction_band_bottom_percent": {"Sr 4d": 40, "Mo 4d": 36, "N 2p": 16, "the rest": 8}, "shares_of_the_highest_filled_state_percent": {"Mo 4d": 53, "N 2p": 23, "Sr 4d": 13, "the rest": 11}, "shares_of_the_lowest_empty_state_percent": {"Mo 4d": 43, "Sr 4d": 38, "N 2p": 14, "the rest": 5}}, "ground_state": {"method": "r²SCAN", "program": "our DFT code", "energy_above_hull_meV_per_atom": 0, "magnetic_order": "none"}, "run_times": {"this_property": ["Our DFT code, r²SCAN single point with density of states, 2 runs (28 atoms, 36 k-points, 441-point k-mesh for the density of states): 1.9 to 2.2 min each on 16 vCPUs (AMD EPYC).", "Of these, the runs added for the analysis of the shells (methods run: r²SCAN) used 30 vCPU-minutes.", "Of these, the runs added for the analysis of the band edges (methods run: r²SCAN) used 36 vCPU-minutes.", "A calculation may also rest on runs that weren't added for it."]}}